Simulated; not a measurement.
{"material": "amorphous Zr₀.₉P₀.₁O₂.₀₅ on Si", "family": "amorphous insulators on silicon, germanium and other cubic channels", "design": {"channel": "Si", "host": "Zr", "guest": "P", "share": 0.1, "nitrogen": 0}, "what": "one periodic stack of amorphous Zr₀.₉P₀.₁O₂.₀₅ and Si(001), with two interfaces", "formula": "Zr33O92P4Si88", "method": "A stack is periodic, with two abrupt interfaces on Si(001), and has no native oxide, interlayer, hydrogen or fixed charge. The insulator has just enough extra anions to take the electrons of the faces' cut bonds. The insulator was melted and quenched between the faces by the learned potential PET-MAD, with every mass set to 25 u, under restraints that keep the channel whole, its back bonds free of anions, the anions apart and the film unpolarised. Then r²SCAN relaxed it for up to about eight steps at one k-point, with the channel's inner planes held, and lined up the two sides by the potentials at their atoms. The insulator's edges are medians over 6 cells of the glass alone, which PET-MAD quenched and r²SCAN relaxed. They are from PBE0 with 1/ε∞ of exact exchange, in one snapshot of PET-MAD's zero-point and 300 K vibrations. The channel's edges are HSE06's at r²SCAN's lattice, with the valence edge raised as spin–orbit coupling raises r²SCAN's. The code is our DFT code, but for the channel's lattice and spin–orbit shift and the glass's ε∞, which are VASP's.", "check_against_measurements": {"summary": "This method failed its check, against internal photoemission from one group on 12 channels and photoemission from seven groups on silicon. Between channels, a change in the insulator's conduction edge over the channel's valence edge was 0.68 eV off (root mean square), where 0.5 was allowed and predicting no change gives 0.70. A change of insulator was 0.69 eV off for electrons, against 0.64, and 0.87 for holes, against 0.92. Without silica, both were about twice as far off as predicting no change. Against internal photoemission, the conduction edges of insulators other than silica lay 0.5 eV too low on silicon, on average, and 0.5 eV too high on germanium. Barriers for holes were 0.7 eV too high on average, and Al₂O₃'s and HfO₂'s on silicon 0.9 to 2.3 eV too high. Nine of the alloy channels weren't compared, SiGe among them. The channel's gap, which the barrier for electrons subtracts, is unchecked, as are the density, the permittivity and the bonds.", "properties": {}}, "caveats": ["The potential feels no long-range field, and it sets where the ions near the interface end up, and so the interface's dipole. Melting eight pairs again in r²SCAN moved their mean barriers by up to 0.7 eV, and the standard errors leave that out.", "A stack has a gap if r²SCAN gives it over 0.3 eV at its one k-point. The others are averaged in, and the mean is unsound if they are the majority.", "By our own rule, a cell is partly crystallised if its cations' strongest Bragg peak is over half a perfect crystal's. Glassy ones have 0.15 to 0.4 of it, and some lie between.", "The hybrid's gaps of these glasses can miss those of real films by about 2 eV either way. Silica's is 9.9 eV against a measured 8.9 (Afanas'ev and Stesmans, 2000)."], "why_null": "On silicon, melts by this potential put the conduction edges of Al₂O₃, AlN and ZrO₂ 0.9 to 1.7 eV below those from internal photoemission, so such melts' barriers are left null where the cations are mostly Al or mostly Zr.", "against_photoemission": "This very pair wasn't compared. In the check's ZrO₂ on Si, the insulator's conduction edge over the channel's valence edge is 0.57 eV below the median of 3 series of measurements (whose values span 1.0 eV), and the barrier for holes is 0.30 eV above the median of 3 series of measurements (whose values span 0.6 eV). This design may miss by another amount.", "this_stack": {"electron_barrier_ev": null, "hole_barrier_ev": null, "r2scan_gap_at_one_k_point_ev": 1.28}, "mean_of_all_stacks": {"electron_barrier_ev": null, "hole_barrier_ev": null, "percent_with_a_gap": 90.0}, "partly_crystallised": false, "strongest_bragg_peak_of_the_cations": 0.307, "mean_atom_of_the_channel_faces": {"bonds_to_insulator_anions": 2.0, "bonds_to_insulator_cations": 0.0, "bonds_along_the_face": 0.0, "share_with_under_four_bonds": 0.0}, "largest_force_left_ev_angstrom": 0.061, "quench_ps": 13.8, "structure_from_learned_potential": {"lattice_angstrom": [[10.88, 0.0, 0.0], [0.0, 10.88, 0.0], [0.0, 0.0, 30.856]], "sites_fractional": [["Si", 0.0268, 0.041, 0.4495], ["Si", 0.2426, 0.2428, 0.4428], ["Si", 0.9986, 0.5214, 0.4418], ["Si", 0.2206, 0.7113, 0.4437], ["Si", 0.5161, 0.019, 0.441], ["Si", 0.735, 0.2132, 0.4397], ["Si", 0.5377, 0.5062, 0.4355], ["Si", 0.7273, 0.7334, 0.4359], ["Si", 0.119, 0.3772, 0.4002], ["Si", 0.3747, 0.1276, 0.3975], ["Si", 0.1246, 0.8774, 0.4049], ["Si", 0.3714, 0.6125, 0.3994], ["Si", 0.6391, 0.3638, 0.3934], ["Si", 0.8828, 0.1174, 0.3972], ["Si", 0.62, 0.8789, 0.3958], ["Si", 0.8771, 0.6335, 0.3941], ["Si", 0.9995, 0.2515, 0.3537], ["Si", 0.2487, 0.9974, 0.3554], ["Si", 0.0049, 0.7599, 0.3538], ["Si", 0.2464, 0.4951, 0.3535], ["Si", 0.4996, 0.249, 0.3521], ["Si", 0.7521, 0.9981, 0.3527], ["Si", 0.4939, 0.7468, 0.354], ["Si", 0.7551, 0.5012, 0.3515], ["Si", 0.125, 0.125, 0.3085], ["Si", 0.375, 0.375, 0.3085], ["Si", 0.125, 0.625, 0.3085], ["Si", 0.375, 0.875, 0.3085], ["Si", 0.625, 0.125, 0.3085], ["Si", 0.875, 0.375, 0.3085], ["Si", 0.625, 0.625, 0.3085], ["Si", 0.875, 0.875, 0.3085], ["Si", 0.0, 0.0, 0.2644], ["Si", 0.25, 0.25, 0.2644], ["Si", 0.0, 0.5, 0.2644], ["Si", 0.25, 0.75, 0.2644], ["Si", 0.5, 0.0, 0.2644], ["Si", 0.75, 0.25, 0.2644], ["Si", 0.5, 0.5, 0.2644], ["Si", 0.75, 0.75, 0.2644], ["Si", 0.125, 0.375, 0.2204], ["Si", 0.375, 0.125, 0.2204], ["Si", 0.125, 0.875, 0.2204], ["Si", 0.375, 0.625, 0.2204], ["Si", 0.625, 0.375, 0.2204], ["Si", 0.875, 0.125, 0.2204], ["Si", 0.625, 0.875, 0.2204], ["Si", 0.875, 0.625, 0.2204], ["Si", 0.0, 0.25, 0.1763], ["Si", 0.25, 0.0, 0.1763], ["Si", 0.0, 0.75, 0.1763], ["Si", 0.25, 0.5, 0.1763], ["Si", 0.5, 0.25, 0.1763], ["Si", 0.75, 0.0, 0.1763], ["Si", 0.5, 0.75, 0.1763], ["Si", 0.75, 0.5, 0.1763], ["Si", 0.125, 0.125, 0.1322], ["Si", 0.375, 0.375, 0.1322], ["Si", 0.125, 0.625, 0.1322], ["Si", 0.375, 0.875, 0.1322], ["Si", 0.625, 0.125, 0.1322], ["Si", 0.875, 0.375, 0.1322], ["Si", 0.625, 0.625, 0.1322], ["Si", 0.875, 0.875, 0.1322], ["Si", 0.9974, 0.0039, 0.0909], ["Si", 0.2465, 0.2518, 0.0856], ["Si", 0.0016, 0.4966, 0.0861], ["Si", 0.2518, 0.7485, 0.088], ["Si", 0.4962, 0.0021, 0.0854], ["Si", 0.7489, 0.2505, 0.0853], ["Si", 0.507, 0.4933, 0.0876], ["Si", 0.7464, 0.752, 0.0878], ["Si", 0.1267, 0.3788, 0.0374], ["Si", 0.3649, 0.1226, 0.0397], ["Si", 0.1194, 0.8787, 0.0486], ["Si", 0.3813, 0.62, 0.046], ["Si", 0.6238, 0.3695, 0.0372], ["Si", 0.8814, 0.1247, 0.0436], ["Si", 0.6223, 0.8759, 0.0413], ["Si", 0.8675, 0.6187, 0.0452], ["Si", 0.0179, 0.2308, 0.994], ["Si", 0.212, 0.0114, 0.9984], ["Si", 0.9784, 0.7666, 0.008], ["Si", 0.2814, 0.4888, 0.9968], ["Si", 0.4693, 0.2636, 0.9939], ["Si", 0.777, 0.9775, 0.0008], ["Si", 0.5181, 0.7241, 0.9999], ["Si", 0.7321, 0.5217, 0.9945], ["O", 0.1098, 0.6156, 0.4574], ["O", 0.5014, 0.3515, 0.8781], ["O", 0.3164, 0.3027, 0.4839], ["Zr", 0.9036, 0.1556, 0.5447], ["O", 0.329, 0.8447, 0.7809], ["O", 0.7435, 0.8112, 0.5659], ["O", 0.681, 0.0169, 0.645], ["O", 0.3841, 0.2627, 0.7205], ["Zr", 0.9133, 0.7677, 0.9117], ["O", 0.4156, 0.5259, 0.5581], ["O", 0.7696, 0.4905, 0.6759], ["O", 0.2459, 0.7877, 0.6969], ["Zr", 0.8458, 0.7976, 0.7428], ["O", 0.564, 0.9556, 0.7673], ["Zr", 0.8257, 0.8701, 0.621], ["O", 0.0581, 0.621, 0.6878], ["O", 0.7546, 0.0948, 0.5712], ["O", 0.8337, 0.888, 0.7971], ["O", 0.8231, 0.1812, 0.675], ["O", 0.7271, 0.7823, 0.9048], ["O", 0.5288, 0.5827, 0.8927], ["O", 0.7937, 0.2586, 0.8794], ["O", 0.9587, 0.0371, 0.4963], ["O", 0.6289, 0.1429, 0.7105], ["O", 0.2381, 0.2345, 0.6426], ["Zr", 0.6364, 0.6363, 0.6797], ["O", 0.7563, 0.0527, 0.9563], ["Zr", 0.2586, 0.0906, 0.592], ["O", 0.0793, 0.4124, 0.8675], ["O", 0.5034, 0.7719, 0.6889], ["O", 0.3974, 0.2178, 0.5707], ["Zr", 0.9513, 0.0532, 0.8141], ["O", 0.271, 0.4489, 0.7115], ["O", 0.4515, 0.7683, 0.9547], ["O", 0.4451, 0.0142, 0.6099], ["O", 0.304, 0.1033, 0.7775], ["O", 0.5493, 0.4384, 0.4827], ["Zr", 0.9373, 0.4844, 0.7127], ["Zr", 0.2188, 0.9673, 0.7457], ["O", 0.0202, 0.8544, 0.7234], ["Zr", 0.1645, 0.261, 0.8453], ["O", 0.7965, 0.2496, 0.4866], ["O", 0.7233, 0.5932, 0.5379], ["P", 0.7345, 0.0724, 0.6874], ["O", 0.1555, 0.6571, 0.7961], ["O", 0.2507, 0.5775, 0.956], ["O", 0.5548, 0.7495, 0.5269], ["Zr", 0.0786, 0.8242, 0.6619], ["O", 0.3061, 0.1735, 0.875], ["Zr", 0.0012, 0.546, 0.8171], ["O", 0.1156, 0.1186, 0.9809], ["O", 0.3727, 0.7339, 0.5941], ["Zr", 0.5047, 0.7715, 0.7652], ["O", 0.2119, 0.9509, 0.636], ["Zr", 0.4247, 0.435, 0.7622], ["O", 0.5339, 0.4696, 0.7014], ["O", 0.2658, 0.9735, 0.5444], ["Zr", 0.0286, 0.1598, 0.6577], ["Zr", 0.6556, 0.9661, 0.8274], ["O", 0.9586, 0.9363, 0.9069], ["O", 0.0389, 0.7198, 0.962], ["Zr", 0.5478, 0.7738, 0.895], ["O", 0.0746, 0.2052, 0.7894], ["Zr", 0.3714, 0.3482, 0.6614], ["O", 0.3466, 0.5243, 0.6332], ["Zr", 0.5784, 0.1572, 0.5954], ["O", 0.9551, 0.2687, 0.9469], ["P", 0.4232, 0.6007, 0.6011], ["O", 0.6925, 0.4583, 0.8549], ["O", 0.1393, 0.14, 0.4575], ["Zr", 0.7429, 0.2991, 0.808], ["Zr", 0.4791, 0.1609, 0.8866], ["O", 0.279, 0.3501, 0.7948], ["Zr", 0.2111, 0.8021, 0.8316], ["O", 0.9138, 0.6037, 0.8723], ["O", 0.8681, 0.8575, 0.9871], ["O", 0.9578, 0.9824, 0.649], ["O", 0.1114, 0.9408, 0.8031], ["O", 0.758, 0.7722, 0.4872], ["Zr", 0.7703, 0.414, 0.5207], ["O", 0.0276, 0.1425, 0.8662], ["O", 0.5688, 0.1434, 0.8225], ["Zr", 0.4421, 0.36, 0.5287], ["O", 0.242, 0.9182, 0.9588], ["Zr", 0.2023, 0.6173, 0.7313], ["O", 0.6696, 0.6981, 0.7427], ["O", 0.8801, 0.3343, 0.5601], ["O", 0.384, 0.0019, 0.708], ["O", 0.9046, 0.4785, 0.4796], ["O", 0.6211, 0.1219, 0.4532], ["Zr", 0.3857, 0.846, 0.5283], ["P", 0.5538, 0.4748, 0.8626], ["O", 0.6261, 0.6264, 0.9849], ["O", 0.5428, 0.973, 0.8822], ["O", 0.549, 0.2776, 0.6434], ["O", 0.1267, 0.1074, 0.71], ["O", 0.556, 0.6101, 0.6179], ["Zr", 0.4793, 0.1245, 0.7589], ["O", 0.8023, 0.0358, 0.858], ["Zr", 0.6712, 0.3404, 0.703], ["O", 0.3879, 0.62, 0.753], ["O", 0.0284, 0.3258, 0.6903], ["O", 0.1072, 0.7531, 0.8832], ["O", 0.7877, 0.9725, 0.7149], ["O", 0.7795, 0.7571, 0.6692], ["Zr", 0.2373, 0.7495, 0.9328], ["O", 0.078, 0.4571, 0.7583], ["O", 0.8908, 0.4027, 0.8222], ["O", 0.4641, 0.9597, 0.4854], ["O", 0.8194, 0.1494, 0.7856], ["Zr", 0.1727, 0.284, 0.7413], ["O", 0.5793, 0.3135, 0.7652], ["O", 0.9085, 0.6243, 0.7628], ["Zr", 0.8811, 0.1065, 0.9117], ["O", 0.3428, 0.7795, 0.8778], ["O", 0.9747, 0.7725, 0.6126], ["P", 0.6922, 0.7283, 0.5303], ["O", 0.2878, 0.7504, 0.4887], ["O", 0.5061, 0.1917, 0.9499], ["Zr", 0.3882, 0.8893, 0.6592], ["O", 0.3737, 0.377, 0.9817], ["O", 0.4957, 0.5051, 0.818], ["O", 0.7991, 0.4859, 0.9491], ["O", 0.8034, 0.3735, 0.7462], ["O", 0.6109, 0.305, 0.5507], ["O", 0.0572, 0.143, 0.5889], ["O", 0.5746, 0.786, 0.8266], ["Zr", 0.8792, 0.4148, 0.8948], ["O", 0.6287, 0.623, 0.442]]}, "structure_after_r2scan": {"lattice_angstrom": [[10.88, 0.0, 0.0], [0.0, 10.88, 0.0], [0.0, 0.0, 30.856]], "sites_fractional": [["Si", 0.0307, 0.0391, 0.4468], ["Si", 0.2421, 0.2431, 0.4412], ["Si", 0.9998, 0.5207, 0.4417], ["Si", 0.2188, 0.7104, 0.4428], ["Si", 0.5165, 0.0196, 0.44], ["Si", 0.7351, 0.2115, 0.4387], ["Si", 0.5391, 0.5052, 0.4362], ["Si", 0.7268, 0.7329, 0.4374], ["Si", 0.1185, 0.3775, 0.3999], ["Si", 0.3756, 0.1284, 0.397], ["Si", 0.126, 0.876, 0.4039], ["Si", 0.3722, 0.6118, 0.4004], ["Si", 0.6393, 0.3645, 0.3937], ["Si", 0.8839, 0.1172, 0.3965], ["Si", 0.6207, 0.8775, 0.3964], ["Si", 0.877, 0.634, 0.3952], ["Si", 0.9998, 0.2517, 0.3531], ["Si", 0.2494, 0.9978, 0.3547], ["Si", 0.0043, 0.7589, 0.3535], ["Si", 0.2471, 0.4957, 0.3535], ["Si", 0.5005, 0.2495, 0.3518], ["Si", 0.7517, 0.9974, 0.3525], ["Si", 0.4944, 0.7458, 0.3542], ["Si", 0.7553, 0.5021, 0.3517], ["Si", 0.125, 0.125, 0.3085], ["Si", 0.375, 0.375, 0.3085], ["Si", 0.125, 0.625, 0.3085], ["Si", 0.375, 0.875, 0.3085], ["Si", 0.625, 0.125, 0.3085], ["Si", 0.875, 0.375, 0.3085], ["Si", 0.625, 0.625, 0.3085], ["Si", 0.875, 0.875, 0.3085], ["Si", 0.0, 0.0, 0.2644], ["Si", 0.25, 0.25, 0.2644], ["Si", 0.0, 0.5, 0.2644], ["Si", 0.25, 0.75, 0.2644], ["Si", 0.5, 0.0, 0.2644], ["Si", 0.75, 0.25, 0.2644], ["Si", 0.5, 0.5, 0.2644], ["Si", 0.75, 0.75, 0.2644], ["Si", 0.125, 0.375, 0.2204], ["Si", 0.375, 0.125, 0.2204], ["Si", 0.125, 0.875, 0.2204], ["Si", 0.375, 0.625, 0.2204], ["Si", 0.625, 0.375, 0.2204], ["Si", 0.875, 0.125, 0.2204], ["Si", 0.625, 0.875, 0.2204], ["Si", 0.875, 0.625, 0.2204], ["Si", 0.0, 0.25, 0.1763], ["Si", 0.25, 0.0, 0.1763], ["Si", 0.0, 0.75, 0.1763], ["Si", 0.25, 0.5, 0.1763], ["Si", 0.5, 0.25, 0.1763], ["Si", 0.75, 0.0, 0.1763], ["Si", 0.5, 0.75, 0.1763], ["Si", 0.75, 0.5, 0.1763], ["Si", 0.125, 0.125, 0.1322], ["Si", 0.375, 0.375, 0.1322], ["Si", 0.125, 0.625, 0.1322], ["Si", 0.375, 0.875, 0.1322], ["Si", 0.625, 0.125, 0.1322], ["Si", 0.875, 0.375, 0.1322], ["Si", 0.625, 0.625, 0.1322], ["Si", 0.875, 0.875, 0.1322], ["Si", 0.9968, 0.0043, 0.0915], ["Si", 0.246, 0.2527, 0.0859], ["Si", 0.001, 0.4979, 0.0869], ["Si", 0.2515, 0.7492, 0.0885], ["Si", 0.4959, 0.0032, 0.086], ["Si", 0.7481, 0.2515, 0.0856], ["Si", 0.507, 0.4943, 0.0875], ["Si", 0.7459, 0.7536, 0.0884], ["Si", 0.125, 0.3813, 0.0382], ["Si", 0.3671, 0.1251, 0.0403], ["Si", 0.1204, 0.8806, 0.0495], ["Si", 0.3812, 0.6231, 0.0464], ["Si", 0.6262, 0.3729, 0.0369], ["Si", 0.8805, 0.1252, 0.0447], ["Si", 0.6216, 0.8777, 0.0418], ["Si", 0.8693, 0.6227, 0.0463], ["Si", 0.0172, 0.2304, 0.9966], ["Si", 0.2131, 0.0149, 0.0006], ["Si", 0.9781, 0.7714, 0.0091], ["Si", 0.2796, 0.4931, 0.9983], ["Si", 0.4683, 0.27, 0.9953], ["Si", 0.7756, 0.9802, 0.0021], ["Si", 0.5193, 0.7258, 0.0004], ["Si", 0.7363, 0.528, 0.9958], ["O", 0.1103, 0.6142, 0.4581], ["O", 0.4972, 0.3668, 0.8785], ["O", 0.3116, 0.304, 0.4838], ["Zr", 0.9097, 0.1541, 0.5406], ["O", 0.3145, 0.8653, 0.7821], ["O", 0.7247, 0.8026, 0.5691], ["O", 0.6663, 0.0555, 0.6435], ["O", 0.3651, 0.2863, 0.7223], ["Zr", 0.9068, 0.7807, 0.9139], ["O", 0.4074, 0.531, 0.5576], ["O", 0.754, 0.5158, 0.6762], ["O", 0.2266, 0.813, 0.6989], ["Zr", 0.8214, 0.8292, 0.7386], ["O", 0.5488, 0.9749, 0.7667], ["Zr", 0.8156, 0.9048, 0.6141], ["O", 0.0432, 0.6437, 0.6867], ["O", 0.7962, 0.0562, 0.5722], ["O", 0.8161, 0.9109, 0.7955], ["O", 0.8107, 0.2128, 0.6751], ["O", 0.7197, 0.7948, 0.9044], ["O", 0.5263, 0.5969, 0.8925], ["O", 0.7906, 0.2833, 0.8812], ["O", 0.9645, 0.0333, 0.4942], ["O", 0.6158, 0.1729, 0.7109], ["O", 0.2157, 0.2513, 0.6444], ["Zr", 0.6244, 0.6653, 0.6771], ["O", 0.7507, 0.0568, 0.9579], ["Zr", 0.2428, 0.1022, 0.5896], ["O", 0.0793, 0.4041, 0.8813], ["O", 0.4829, 0.7902, 0.6883], ["O", 0.3769, 0.2399, 0.5753], ["Zr", 0.9372, 0.0713, 0.8144], ["O", 0.252, 0.4728, 0.7119], ["O", 0.4521, 0.7735, 0.9555], ["O", 0.4289, 0.0335, 0.6133], ["O", 0.2952, 0.1228, 0.7808], ["O", 0.5515, 0.435, 0.4839], ["Zr", 0.9233, 0.5077, 0.7086], ["Zr", 0.2056, 0.9926, 0.7488], ["O", 0.9977, 0.8739, 0.7232], ["Zr", 0.1565, 0.2713, 0.8483], ["O", 0.7959, 0.2469, 0.4864], ["O", 0.7156, 0.5896, 0.5379], ["P", 0.7217, 0.106, 0.6864], ["O", 0.1318, 0.681, 0.7966], ["O", 0.2478, 0.5832, 0.9576], ["O", 0.5454, 0.7451, 0.5249], ["Zr", 0.0597, 0.8492, 0.6618], ["O", 0.2997, 0.1855, 0.8763], ["Zr", 0.9671, 0.5818, 0.811], ["O", 0.1175, 0.122, 0.983], ["O", 0.3603, 0.7434, 0.5907], ["Zr", 0.4891, 0.7907, 0.7655], ["O", 0.1963, 0.9694, 0.636], ["Zr", 0.4054, 0.4556, 0.7626], ["O", 0.5192, 0.4978, 0.7042], ["O", 0.2658, 0.9834, 0.5446], ["Zr", 0.0229, 0.1817, 0.6575], ["Zr", 0.6436, 0.9845, 0.8266], ["O", 0.9442, 0.9496, 0.9059], ["O", 0.0385, 0.7277, 0.9626], ["Zr", 0.5408, 0.7885, 0.8951], ["O", 0.0613, 0.221, 0.7907], ["Zr", 0.3453, 0.3689, 0.6622], ["O", 0.328, 0.541, 0.6318], ["Zr", 0.549, 0.1798, 0.6009], ["O", 0.9493, 0.2688, 0.9504], ["P", 0.4092, 0.6115, 0.5992], ["O", 0.6709, 0.48, 0.8444], ["O", 0.1408, 0.14, 0.4572], ["Zr", 0.7405, 0.3258, 0.8094], ["Zr", 0.4736, 0.1764, 0.8872], ["O", 0.2562, 0.3727, 0.7956], ["Zr", 0.2002, 0.82, 0.8339], ["O", 0.9129, 0.6185, 0.8728], ["O", 0.8664, 0.8602, 0.9869], ["O", 0.9475, 0.0089, 0.6509], ["O", 0.0983, 0.9585, 0.8042], ["O", 0.7544, 0.7724, 0.4894], ["Zr", 0.7703, 0.4141, 0.5187], ["O", 0.0171, 0.1523, 0.867], ["O", 0.557, 0.1595, 0.8222], ["Zr", 0.4333, 0.3651, 0.5277], ["O", 0.2428, 0.9226, 0.9604], ["Zr", 0.1853, 0.6429, 0.7321], ["O", 0.6517, 0.722, 0.7411], ["O", 0.8652, 0.33, 0.5612], ["O", 0.3693, 0.0252, 0.7095], ["O", 0.9091, 0.4764, 0.481], ["O", 0.6216, 0.1215, 0.4534], ["Zr", 0.381, 0.8498, 0.5264], ["P", 0.5379, 0.4916, 0.8604], ["O", 0.6274, 0.6292, 0.9853], ["O", 0.5349, 0.9879, 0.8821], ["O", 0.5232, 0.3047, 0.6461], ["O", 0.1123, 0.1299, 0.7117], ["O", 0.5398, 0.6221, 0.6179], ["Zr", 0.4675, 0.1465, 0.7595], ["O", 0.7868, 0.0571, 0.8584], ["Zr", 0.6535, 0.3705, 0.7058], ["O", 0.3673, 0.6419, 0.7542], ["O", 0.0144, 0.349, 0.6903], ["O", 0.0999, 0.7722, 0.8852], ["O", 0.771, 0.0047, 0.7139], ["O", 0.7596, 0.7918, 0.6675], ["Zr", 0.2328, 0.7554, 0.9344], ["O", 0.0559, 0.4844, 0.7578], ["O", 0.8973, 0.4191, 0.8252], ["O", 0.4623, 0.9635, 0.4849], ["O", 0.8089, 0.1718, 0.7861], ["Zr", 0.1502, 0.3089, 0.7436], ["O", 0.5637, 0.3376, 0.7673], ["O", 0.8825, 0.651, 0.7589], ["Zr", 0.868, 0.1206, 0.9128], ["O", 0.3348, 0.7899, 0.8784], ["O", 0.9626, 0.8035, 0.6104], ["P", 0.6827, 0.7249, 0.5307], ["O", 0.2803, 0.7556, 0.4883], ["O", 0.5036, 0.2011, 0.9502], ["Zr", 0.3691, 0.9111, 0.6613], ["O", 0.3718, 0.3817, 0.9827], ["O", 0.458, 0.5247, 0.8207], ["O", 0.8112, 0.5001, 0.9511], ["O", 0.7902, 0.4033, 0.7478], ["O", 0.5973, 0.2933, 0.5516], ["O", 0.0566, 0.1553, 0.5867], ["O", 0.5628, 0.8035, 0.8257], ["Zr", 0.898, 0.4259, 0.8979], ["O", 0.6302, 0.621, 0.4447]]}, "definitions": "The barrier for holes is the channel's valence edge less the insulator's, and that for electrons is the insulator's conduction edge less the channel's. By our own rule, the glass's valence edge passes over one filled level for every 20 anions, which in oxides usually puts it 0.2 to 0.7 eV under the highest, and with nitrogen can put it further. Its conduction edge passes over up to as many empty levels that are spread over fewer than ten atoms.", "run_times": ["r²SCAN and HSE06 on the channel's crystal in our DFT code (8 atoms): 26 s on 16 vCPUs (Intel Xeon).", "melt, quench and vibrations of the glass with PET-MAD, 6 runs (107 atoms): 3,050 to 3,135 s each on 4 vCPUs (AMD EPYC).", "r²SCAN relaxation of the glass in our DFT code, 6 runs (107 atoms): 244 to 1,217 s each on 16 vCPUs (AMD EPYC, Intel Xeon).", "levels of the glass in our DFT code, once with HSE06 and twice with dielectric-dependent PBE0, 6 runs (107 atoms): 232 to 484 s each on 16 vCPUs (AMD EPYC, Intel Xeon).", "melt and quench of the insulator on the channel with PET-MAD, 10 runs (217 atoms): 578 to 1,418 s each on 16 vCPUs (AMD EPYC, Intel Xeon).", "r²SCAN relaxation of the stack in our DFT code, 10 runs (217 atoms): 130 to 360 s each on 16 vCPUs (AMD EPYC, Intel Xeon)."]}